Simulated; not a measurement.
{"series": "Binding of SO₄²⁻, to give M(II) with 2 × sulfate, at a net charge of −2", "what_changes": "the element M", "about": "These values are gathered from the members' own records, and the series may have further members that aren't given here. A pair of members is compared in the methods that have both. The methods disagree on it if two put it in opposite orders, each by more than any stated margin, and it's otherwise too close to tell if one is within that margin. Signs are counted likewise. A percentage is null where the mean size is within the margin. Agreement between methods doesn't show that they're right.", "quantities": [{"quantity": "log₁₀ K of binding, with 12 outer waters", "methods_and_checks": ["Single points in def2-TZVPD and SMD water, with any CCSD(T) in a local approximation (DLPNO) and near its basis limit, on B3LYP-D4's structures and vibrations of the lowest forms that a learned potential proposed, at 25 °C. Any CCSD(T) has ωB97M-V's outer waters. All methods share their arrangements, which scatter by about 6 kJ/mol a solute, so small differences between members may be chance. Against 553 binding constants that were measured, or follow from measured constants, ωB97M-V's values with 12 outer waters were 2.5 powers of ten off on average (50% of their mean size), with a mean error of +1.8. The other methods' average misses were: PBE0-D3(BJ) 3.3, r²SCAN-D4 2.9, CCSD(T) 2.5 (on 131). Between like-charged cases that differ only in the ion or the ligand, the 2741 changes were off by 67% of their measured mean size, and 92% of the 1754 of a power of ten or more had the right sign. Within one oxidation state, the 2708 changes were off by 67% of their measured mean size, and 92% of the 1736 of a power of ten or more had the right sign. The check of ωB97M-V, whose marks were 2 powers of ten, 50% and 85%, was missed."], "members": [{"member": "Mn", "note": "[Mn(SO₄)(H₂O)₅] + SO₄²⁻ ⇌ [Mn(SO₄)₂(H₂O)₄]²⁻ + H₂O.", "ωB97M-V": -0.1, "PBE0-D3(BJ)": -0.1, "r²SCAN-D4": -0.3}, {"member": "Co", "note": "[Co(SO₄)(H₂O)₅] + SO₄²⁻ ⇌ [Co(SO₄)₂(H₂O)₄]²⁻ + H₂O.", "ωB97M-V": 2.4, "PBE0-D3(BJ)": 2.8, "r²SCAN-D4": 2.0}, {"member": "Ni", "note": "[Ni(SO₄)(H₂O)₅] + SO₄²⁻ ⇌ [Ni(SO₄)₂(H₂O)₄]²⁻ + H₂O. Its record lists a doubt.", "ωB97M-V": 0.5, "PBE0-D3(BJ)": 3.4, "r²SCAN-D4": 1.7}, {"member": "Cu", "note": "[Cu(SO₄)(H₂O)₅] + SO₄²⁻ ⇌ [Cu(SO₄)₂(H₂O)₄]²⁻ + H₂O.", "ωB97M-V": 0.8, "PBE0-D3(BJ)": 2.5, "r²SCAN-D4": 2.1}, {"member": "Zn", "note": "[Zn(SO₄)(H₂O)₅] + SO₄²⁻ ⇌ [Zn(SO₄)₂(H₂O)₄]²⁻ + H₂O.", "ωB97M-V": 1.5, "PBE0-D3(BJ)": 2.0, "r²SCAN-D4": 1.3}, {"member": "Ru", "note": "[Ru(SO₄)(H₂O)₅] + SO₄²⁻ ⇌ [Ru(SO₄)₂(H₂O)₄]²⁻ + H₂O. Its record lists a doubt.", "ωB97M-V": 3.0, "PBE0-D3(BJ)": 2.5, "r²SCAN-D4": 3.2}, {"member": "Pd", "note": "[Pd(SO₄)(H₂O)₃] + SO₄²⁻ ⇌ [Pd(SO₄)₂(H₂O)₂]²⁻ + H₂O.", "ωB97M-V": -2.8, "PBE0-D3(BJ)": -2.4, "r²SCAN-D4": -3.2, "CCSD(T)": -2.2}, {"member": "Cd", "note": "[Cd(SO₄)(H₂O)₅] + SO₄²⁻ ⇌ [Cd(SO₄)₂(H₂O)₄]²⁻ + H₂O.", "ωB97M-V": -1.6, "PBE0-D3(BJ)": -0.3, "r²SCAN-D4": -1.4}, {"member": "Sn", "note": "[Sn(SO₄)(H₂O)₃] + SO₄²⁻ ⇌ [Sn(SO₄)₂(H₂O)₂]²⁻ + H₂O.", "ωB97M-V": 0.3, "PBE0-D3(BJ)": -0.4, "r²SCAN-D4": -0.4}, {"member": "Pt", "note": "[Pt(SO₄)(H₂O)₃] + SO₄²⁻ ⇌ [Pt(SO₄)₂(H₂O)₂]²⁻ + H₂O.", "ωB97M-V": 1.7, "PBE0-D3(BJ)": 2.6, "r²SCAN-D4": 2.2, "CCSD(T)": 2.6}, {"member": "Hg", "note": "[Hg(SO₄)(H₂O)₅] + SO₄²⁻ ⇌ [Hg(SO₄)₂(H₂O)₄]²⁻ + H₂O.", "ωB97M-V": -0.5, "PBE0-D3(BJ)": 1.6, "r²SCAN-D4": -0.3}, {"member": "Pb", "note": "[Pb(SO₄)(H₂O)₃] + SO₄²⁻ + H₂O ⇌ [Pb(SO₄)₂(H₂O)₄]²⁻.", "ωB97M-V": 2.8, "PBE0-D3(BJ)": 2.7, "r²SCAN-D4": 2.5}], "agreement": {"margin": 0.5, "all methods": {"on_each_member's_sign": {"agree": 7, "disagree": 0, "too_close_to_tell": 5}, "on_each_pair's_order": {"agree": 39, "disagree": 7, "too_close_to_tell": 20}}, "PBE0-D3(BJ) against ωB97M-V": {"on_each_member's_sign": {"agree": 7, "disagree": 0, "too_close_to_tell": 5}, "on_each_pair's_order": {"agree": 39, "disagree": 6, "too_close_to_tell": 21}, "mean_difference": 0.742, "mean_absolute_difference_as_percent_of_the_mean_size": 63.9, "mean_absolute_difference_in_changes_between_members_as_percent_of_their_mean_size": 61.3}, "r²SCAN-D4 against ωB97M-V": {"on_each_member's_sign": {"agree": 8, "disagree": 0, "too_close_to_tell": 4}, "on_each_pair's_order": {"agree": 48, "disagree": 1, "too_close_to_tell": 17}, "mean_difference": 0.117, "mean_absolute_difference_as_percent_of_the_mean_size": 32.2, "mean_absolute_difference_in_changes_between_members_as_percent_of_their_mean_size": 34.3}, "CCSD(T) against ωB97M-V": {"on_each_member's_sign": {"agree": 2, "disagree": 0}, "on_each_pair's_order": {"agree": 1, "disagree": 0}, "mean_difference": 0.75, "mean_absolute_difference_as_percent_of_the_mean_size": 33.3, "mean_absolute_difference_in_changes_between_members_as_percent_of_their_mean_size": 6.7}}}, {"quantity": "log₁₀ K of binding, with no outer waters", "methods_and_checks": ["Single points in def2-TZVPD and SMD water, with any CCSD(T) in a local approximation (DLPNO) and near its basis limit, on B3LYP-D4's structures and vibrations of the lowest forms that a learned potential proposed, at 25 °C. Each species' form was chosen by ωB97M-V, allowing for outer waters, and so needn't be its lowest without them, or in another method. Against 553 binding constants that were measured, or follow from measured constants, ωB97M-V's values with no outer waters were 9.3 powers of ten off on average (185% of their mean size), with a mean error of +9.3. The other methods' average misses were: PBE0-D3(BJ) 10.0, r²SCAN-D4 10.1, LC-ωPBE-D3(BJ) 10.4, CCSD(T) 9.1 (on 188). Between like-charged cases that differ only in the ion or the ligand, the 2741 changes were off by 121% of their measured mean size, and 93% of the 1754 of a power of ten or more had the right sign. Within one oxidation state, the 2708 changes were off by 120% of their measured mean size, and 93% of the 1736 of a power of ten or more had the right sign. The check of ωB97M-V, whose marks were 2 powers of ten, 50% and 85%, was missed."], "members": [{"member": "Mn", "note": "[Mn(SO₄)(H₂O)₅] + SO₄²⁻ ⇌ [Mn(SO₄)₂(H₂O)₄]²⁻ + H₂O.", "ωB97M-V": 6.9, "PBE0-D3(BJ)": 7.7, "r²SCAN-D4": 8.4, "LC-ωPBE-D3(BJ)": 6.9}, {"member": "Co", "note": "[Co(SO₄)(H₂O)₅] + SO₄²⁻ ⇌ [Co(SO₄)₂(H₂O)₄]²⁻ + H₂O.", "ωB97M-V": 6.9, "PBE0-D3(BJ)": 7.6, "r²SCAN-D4": 8.4, "LC-ωPBE-D3(BJ)": 6.9}, {"member": "Ni", "note": "[Ni(SO₄)(H₂O)₅] + SO₄²⁻ ⇌ [Ni(SO₄)₂(H₂O)₄]²⁻ + H₂O. Its record lists a doubt.", "ωB97M-V": 7.1, "PBE0-D3(BJ)": 7.9, "r²SCAN-D4": 8.6, "LC-ωPBE-D3(BJ)": 7.2}, {"member": "Cu", "note": "[Cu(SO₄)(H₂O)₅] + SO₄²⁻ ⇌ [Cu(SO₄)₂(H₂O)₄]²⁻ + H₂O.", "ωB97M-V": 8.2, "PBE0-D3(BJ)": 9.1, "r²SCAN-D4": 9.9, "LC-ωPBE-D3(BJ)": 8.4}, {"member": "Zn", "note": "[Zn(SO₄)(H₂O)₅] + SO₄²⁻ ⇌ [Zn(SO₄)₂(H₂O)₄]²⁻ + H₂O.", "ωB97M-V": 7.0, "PBE0-D3(BJ)": 7.8, "r²SCAN-D4": 8.3, "LC-ωPBE-D3(BJ)": 7.1}, {"member": "Ru", "note": "[Ru(SO₄)(H₂O)₅] + SO₄²⁻ ⇌ [Ru(SO₄)₂(H₂O)₄]²⁻ + H₂O. Its record lists a doubt.", "ωB97M-V": 8.0, "PBE0-D3(BJ)": 8.5, "r²SCAN-D4": 9.7, "LC-ωPBE-D3(BJ)": 7.6}, {"member": "Pd", "note": "[Pd(SO₄)(H₂O)₃] + SO₄²⁻ ⇌ [Pd(SO₄)₂(H₂O)₂]²⁻ + H₂O.", "ωB97M-V": 9.4, "PBE0-D3(BJ)": 10.4, "r²SCAN-D4": 11.6, "LC-ωPBE-D3(BJ)": 9.5, "CCSD(T)": 10.0}, {"member": "Cd", "note": "[Cd(SO₄)(H₂O)₅] + SO₄²⁻ ⇌ [Cd(SO₄)₂(H₂O)₄]²⁻ + H₂O.", "ωB97M-V": 6.5, "PBE0-D3(BJ)": 7.3, "r²SCAN-D4": 7.9, "LC-ωPBE-D3(BJ)": 6.5}, {"member": "Sn", "note": "[Sn(SO₄)(H₂O)₃] + SO₄²⁻ ⇌ [Sn(SO₄)₂]²⁻ + 3 H₂O.", "ωB97M-V": 9.9, "PBE0-D3(BJ)": 9.1, "r²SCAN-D4": 9.4, "LC-ωPBE-D3(BJ)": 10.1, "CCSD(T)": 12.6}, {"member": "Pt", "note": "[Pt(SO₄)(H₂O)₃] + SO₄²⁻ ⇌ [Pt(SO₄)₂(H₂O)₂]²⁻ + H₂O.", "ωB97M-V": 10.4, "PBE0-D3(BJ)": 11.4, "r²SCAN-D4": 12.5, "LC-ωPBE-D3(BJ)": 10.5, "CCSD(T)": 11.3}, {"member": "Hg", "note": "[Hg(SO₄)(H₂O)₅] + SO₄²⁻ ⇌ [Hg(SO₄)₂(H₂O)₄]²⁻ + H₂O.", "ωB97M-V": 7.3, "PBE0-D3(BJ)": 8.2, "r²SCAN-D4": 8.9, "LC-ωPBE-D3(BJ)": 7.2}, {"member": "Pb", "note": "[Pb(SO₄)(H₂O)₃] + SO₄²⁻ ⇌ [Pb(SO₄)₂(H₂O)₃]²⁻.", "ωB97M-V": 4.3, "PBE0-D3(BJ)": 5.7, "r²SCAN-D4": 6.1, "LC-ωPBE-D3(BJ)": 4.3, "CCSD(T)": 5.0}], "agreement": {"margin": 0.5, "all methods": {"on_each_member's_sign": {"agree": 12, "disagree": 0}, "on_each_pair's_order": {"agree": 44, "disagree": 2, "too_close_to_tell": 20}}, "PBE0-D3(BJ) against ωB97M-V": {"on_each_member's_sign": {"agree": 12, "disagree": 0}, "on_each_pair's_order": {"agree": 48, "disagree": 0, "too_close_to_tell": 18}, "mean_difference": 0.733, "mean_absolute_difference_as_percent_of_the_mean_size": 11.3, "mean_absolute_difference_in_changes_between_members_as_percent_of_their_mean_size": 25.3}, "r²SCAN-D4 against ωB97M-V": {"on_each_member's_sign": {"agree": 12, "disagree": 0}, "on_each_pair's_order": {"agree": 47, "disagree": 0, "too_close_to_tell": 19}, "mean_difference": 1.48, "mean_absolute_difference_as_percent_of_the_mean_size": 20.5, "mean_absolute_difference_in_changes_between_members_as_percent_of_their_mean_size": 33.1}, "LC-ωPBE-D3(BJ) against ωB97M-V": {"on_each_member's_sign": {"agree": 12, "disagree": 0}, "on_each_pair's_order": {"agree": 47, "disagree": 0, "too_close_to_tell": 19}, "mean_difference": 0.025, "mean_absolute_difference_as_percent_of_the_mean_size": 1.4, "mean_absolute_difference_in_changes_between_members_as_percent_of_their_mean_size": 8.7}, "CCSD(T) against ωB97M-V": {"on_each_member's_sign": {"agree": 4, "disagree": 0}, "on_each_pair's_order": {"agree": 4, "disagree": 0, "too_close_to_tell": 2}, "mean_difference": 1.22, "mean_absolute_difference_as_percent_of_the_mean_size": 14.4, "mean_absolute_difference_in_changes_between_members_as_percent_of_their_mean_size": 34.6}}}, {"quantity": "the product's shortest bond from the centre to that ligand, in Å", "methods_and_checks": ["B3LYP-D4 in C-PCM water, with no outer waters. Each species' form was chosen by ωB97M-V, allowing for outer waters, and so needn't be its lowest without them, or in another method."], "members": [{"member": "Mn", "note": "In [Mn(SO₄)₂(H₂O)₄]²⁻.", "B3LYP-D4": 2.148}, {"member": "Co", "note": "In [Co(SO₄)₂(H₂O)₄]²⁻.", "B3LYP-D4": 2.079}, {"member": "Ni", "note": "In [Ni(SO₄)₂(H₂O)₄]²⁻.", "B3LYP-D4": 2.078}, {"member": "Cu", "note": "In [Cu(SO₄)₂(H₂O)₄]²⁻.", "B3LYP-D4": 1.983}, {"member": "Zn", "note": "In [Zn(SO₄)₂(H₂O)₄]²⁻.", "B3LYP-D4": 2.087}, {"member": "Ru", "note": "In [Ru(SO₄)₂(H₂O)₄]²⁻.", "B3LYP-D4": 2.138}, {"member": "Pd", "note": "In [Pd(SO₄)₂(H₂O)₂]²⁻.", "B3LYP-D4": 2.02}, {"member": "Cd", "note": "In [Cd(SO₄)₂(H₂O)₄]²⁻.", "B3LYP-D4": 2.291}, {"member": "Sn", "note": "In [Sn(SO₄)₂]²⁻.", "B3LYP-D4": 2.242}, {"member": "Pt", "note": "In [Pt(SO₄)₂(H₂O)₂]²⁻.", "B3LYP-D4": 2.023}, {"member": "Hg", "note": "In [Hg(SO₄)₂(H₂O)₄]²⁻.", "B3LYP-D4": 2.323}, {"member": "Pb", "note": "In [Pb(SO₄)₂(H₂O)₃]²⁻.", "B3LYP-D4": 2.502}]}]}